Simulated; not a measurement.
{"subject": "A step of wet etching: the Ge–H bond of GeH(GeH₃)₂–H, attacked in water by H₃O⁺ (hydrolysis), with 3 further water molecules", "context": "The cluster is a free molecule that stands for one site of germanium, with no lattice to hold it. The etchant is met in acid baths. Clusters and etchants are crossed systematically, so this needn't be a workable etch, and one step's rate isn't a film's etch rate.", "cluster_smiles": "[GeH3][GeH:1]([GeH3])[H:2]", "etchant_smiles": "[OH3+:3]", "numbered_atoms": "1 is the centre, 2 leaves it, and 3 or an atom like it attacks. Protons on N, O, S and halogens are free to move, so the names are of the starting forms.", "total_charge": 1, "method": {"search": "A learned potential (OrbMol-v2), with a correction for the solvent that we fitted to DFT, searched at random for the complexes, intermediates and saddles, with protons passing directly or by way of the other molecules. It kept only paths on which the named etchant breaks the named bond, though a water may bind the centre too, and which leave the cluster's other bonds whole. So an attack by another of the molecules, on another bond or on a capping group may be faster. Most of that search ran on a quicker network that we taught to copy the potential, which then refined the lowest. All structures are closed shells, so no path by way of radicals, or of the solid's own electrons and holes, was searched.", "structures_and_vibrations": "B3LYP-D4 in PySCF, in a C-PCM continuum of water with SMD's radii (but at least 2 Å for metals), then converged the lowest candidates, followed each saddle downhill to both its ends by relaxations in short steps, and gave the vibrations, by differences of its forces. Its basis is def2-SVP on H to F, and def2-TZVP on heavier atoms without the main groups' f functions, with diffuse functions on N, chalcogens and halogens. Every structure, vibration and energy here is from DFT or beyond. ", "energies": "Final energies are single points by PySCF, in the def2-TZVPD basis with density fitting, in SMD's continuum of water at 25 °C, with SMD18's radii for Br and I and at least 2 Å for each metal. Elements past Kr have def2's scalar-relativistic core potentials, and there is no other relativity, no spin–orbit coupling and no counterpoise correction. The second continuum is C-PCM, with 1.2 times the van der Waals radii (1.32 Å for H, and at least 2.4 Å for metals) and no surface tensions. The values in a vacuum are on the same structures. There most ions with two or more negative charges don't bind their last electrons, which only the basis holds in. CCSD(T) is a composite estimate of its basis limit in a vacuum, with ωB97M-V's solvation energy added: Hartree–Fock in quadruple zeta, MP2's correlation extrapolated from triple and quadruple zeta (both by PySCF), and Psi4's DLPNO-CCSD(T) less its local MP2 in triple zeta, with its normal cut-offs, but for a tight one on pairs and looser ones on triples. The bases are jun-cc-pV(n+d)Z for H, B to F and Al to Cl, cc-pwCVnZ for the d block, and aug-cc-pwCVnZ less its highest diffuse shell for the heavier p block, with core potentials from Cu on. The d block's outer cores and the heavier p block's d shells are correlated, and other cores are frozen. On 14 small reactions of ours, the local approximation was 0.014 eV (0.6% of their mean size) from canonical CCSD(T) on average, and at most 0.04 eV (3%), and bound every complex a little too weakly.", "charges_and_bond_orders": "Charges, Wiberg's bond orders (both in intrinsic atomic orbitals) and frontier levels are ωB97M-V's in SMD. Atoms are numbered by their lines in that point's own structure, and angles are in degrees.", "free_energies": "A free energy adds to each method's energy the zero-point and thermal terms of a rigid rotor and harmonic oscillator, with Grimme's free-rotor entropy for soft modes, at 1 mol/L. Each state is the lowest arrangement that was found for it, with no symmetry number or entropy of conformers, so values are for one bond. Changes of conformer and of hydrogen bonds, the moves of protons away from an intermediate's centre or within the reactants' and products' complexes, and a metal's uptake of water are all taken to be fast.", "barriers_and_rates": "The barrier is the largest rise in free energy along the path, from the separate reactants, their complex, or any intermediate that is reached before that rise's top. B3LYP-D4, with estimated thermal terms, judges which minima off the path are so reached. But where such a minimum seemed deep enough to raise the barrier, and its way in lay within about 30 kJ/mol of that top, ωB97M-V at 25 °C settles it for all methods. Every method's barrier is along the path that is lowest by ωB97M-V, which needn't be its own lowest. Rates are Eyring's, with no tunnelling or recrossing. The continuum is that of pure water at 25 °C at every temperature, which is a rough stand-in for a hot or concentrated bath, and its own entropy is counted in the energy. Bringing molecules together costs a gas's entropy here, so a barrier from the separate reactants probably grows too fast with temperature, by roughly 15 kJ/mol in 100 K, and these rates give no reliable activation energy."}, "known_errors": "These calculations missed their check against measurements, in every method. On 31 measured rates of molecules in water, ωB97M-V's barriers are 13 kJ/mol (17%) off on average, which is over a hundredfold in rate. It orders 49 of 53 clearly different pairs of molecules' rates rightly, but its differences are about as far off as the measured ones are large. Against 19 etch rates of Si, Ge and their compounds, each taken as one site's barrier, it's 27 kJ/mol (30%) off, and orders only 16 of 21 clear pairs rightly, so it doesn't predict selectivities. Its 22 activation energies are 30 kJ/mol (51%) too low on average. No molecule tested an oxidation, fluoride's attack on Si, or any bond of Si or Ge but Si–O, and nothing tested HfO₂, ZrO₂, a low-k film or any III–V compound but AlN. For bonds of Ge, ωB97M-V rightly makes SiGe slower than Si in TMAH, but with a barrier 40 kJ/mol (46%) too high. That of Ge in H₂O₂ is 57 (83%) too high, which wrongly makes it slower than Si there, though it really etches far faster. Water's own path also runs in such a bath, so a barrier above water's doesn't mean that this etchant slows the step. In our own tests, three new searches in place of the one, with an earlier and less thorough way of following them up, moved 102 barriers by 4 kJ/mol (6%) on average, 13 of them by over 10, and by at most 26. Converging and vibrating the structures again in a triple-zeta basis on every atom moved 21 smaller cases' barriers by 1.2 kJ/mol (1.4%) on average, and by at most 4. The forces leave out the grid's response. Adding it, on a finer grid, moved 34 structures' free energies by 0.3 kJ/mol on average (0.4% of a typical barrier), and by at most 3.", "separate_reactants": {"about": "The zero of every level is the cluster alone at 1 mol/L, and the etchant together with its waters at 1 mol/L, each in the continuum.", "cluster": {"centre": "Ge2", "centre's_charge": 0.15, "centre's_neighbours": [{"atoms": "Ge2–H7", "group": "H, which leaves", "length_ang": 1.546, "bond_order": 0.97, "charge": -0.08}, {"atoms": "Ge2–Ge1", "group": "GeH₃", "length_ang": 2.437, "bond_order": 0.99, "charge": 0.28, "angle_from_the_leaving_atom": 110}, {"atoms": "Ge2–Ge3", "group": "GeH₃", "length_ang": 2.437, "bond_order": 0.99, "charge": 0.28, "angle_from_the_leaving_atom": 110}, {"atoms": "Ge2–H8", "group": "H", "length_ang": 1.546, "bond_order": 0.97, "charge": -0.08, "angle_from_the_leaving_atom": 107}], "highest_filled_eV": -9.348, "lowest_empty_eV": 1.337}, "etchant_with_its_waters": {"molecules": "H₃O⁺ + 3 H₂O", "highest_filled_eV": -12.24, "imaginary_modes_counted_as_real_per_cm": ["30i"]}}, "mechanism": "direct: no adduct of the new group was found to lie on the path", "lowest_path_found": [{"point": "the reactants' complex", "molecules": "Ge₃H₈ + H₃O⁺ + 3 H₂O", "free_energy_at_25_C_kJ_per_mol": {"ωB97M-V": 32.2, "PBE0-D3(BJ)": 27.2, "r²SCAN-D4": 32.0, "LC-ωPBE-D3(BJ)": 29.7, "ωB97M-V in C-PCM": 57.8}, "energy_without_thermal_terms_by_ωB97M-V_kJ_per_mol": -27.8, "centre": "Ge2", "centre's_charge": 0.14, "centre's_neighbours": [{"atoms": "Ge2–H4", "group": "H, which leaves", "length_ang": 1.547, "bond_order": 0.97, "charge": -0.07}, {"atoms": "Ge2–Ge1", "group": "GeH₃", "length_ang": 2.437, "bond_order": 0.99, "charge": 0.28, "angle_from_the_leaving_atom": 108}, {"atoms": "Ge2–Ge3", "group": "GeH₃", "length_ang": 2.437, "bond_order": 0.99, "charge": 0.28, "angle_from_the_leaving_atom": 108}, {"atoms": "Ge2–H12", "group": "H", "length_ang": 1.546, "bond_order": 0.96, "charge": -0.08, "angle_from_the_leaving_atom": 107}], "imaginary_modes_counted_as_real_per_cm": ["49i"]}, {"point": "saddle 1", "what": "Between the two ends of its descents, Ge2–O8 forms, Ge2–H4 breaks, H17 moves from O5 to O6 and H20 moves from O6 to H4.", "unstable_mode_per_cm": "719i", "that_mode_mostly_changes": ["O6–H20", "H4–H20"], "free_energy_at_25_C_kJ_per_mol": {"ωB97M-V": 140.5, "PBE0-D3(BJ)": 136.7, "r²SCAN-D4": 129.7, "LC-ωPBE-D3(BJ)": 145.7, "ωB97M-V in C-PCM": 148.2}, "energy_without_thermal_terms_by_ωB97M-V_kJ_per_mol": 87.2, "centre": "Ge2", "centre's_charge": 0.34, "centre's_neighbours": [{"atoms": "Ge2–H4", "group": "H₂, which leaves", "length_ang": 1.793, "bond_order": 0.4, "charge": -0.13}, {"atoms": "Ge2–Ge1", "group": "GeH₃", "length_ang": 2.439, "bond_order": 0.97, "charge": 0.33, "angle_from_the_leaving_atom": 92}, {"atoms": "Ge2–Ge3", "group": "GeH₃", "length_ang": 2.44, "bond_order": 0.98, "charge": 0.31, "angle_from_the_leaving_atom": 96}, {"atoms": "Ge2–O8", "group": "OH₂", "length_ang": 2.391, "bond_order": 0.21, "charge": -0.73, "hydrogen_bonds_accepted": 0, "angle_from_the_leaving_atom": 173}, {"atoms": "Ge2–H12", "group": "H", "length_ang": 1.532, "bond_order": 0.95, "charge": -0.06, "angle_from_the_leaving_atom": 93}], "other_changing_bonds": [{"atoms": "H4–H20", "length_ang": 0.936, "bond_order": 0.47}, {"atoms": "O6–H20", "length_ang": 1.362, "bond_order": 0.3}]}, {"point": "the products' complex", "molecules": "Ge₃H₉O⁺ + H₂ + 3 H₂O", "free_energy_at_25_C_kJ_per_mol": {"ωB97M-V": 27.5, "PBE0-D3(BJ)": 32.2, "r²SCAN-D4": 28.0, "LC-ωPBE-D3(BJ)": 32.6, "ωB97M-V in C-PCM": 45.3}, "energy_without_thermal_terms_by_ωB97M-V_kJ_per_mol": -13.9, "centre": "Ge2", "centre's_charge": 0.53, "centre's_neighbours": [{"atoms": "Ge2–H4", "group": "H₂, which leaves", "length_ang": 5.036, "bond_order": 0, "charge": 0.01}, {"atoms": "Ge2–Ge1", "group": "GeH₃", "length_ang": 2.442, "bond_order": 0.97, "charge": 0.29}, {"atoms": "Ge2–Ge3", "group": "GeH₃", "length_ang": 2.439, "bond_order": 0.98, "charge": 0.31}, {"atoms": "Ge2–O8", "group": "OH₂", "length_ang": 1.935, "bond_order": 0.58, "charge": -0.68, "hydrogen_bonds_accepted": 0}, {"atoms": "Ge2–H12", "group": "H", "length_ang": 1.54, "bond_order": 0.96, "charge": -0.06}]}], "barrier": {"at_25_C_kJ_per_mol": {"ωB97M-V": 140.5, "PBE0-D3(BJ)": 136.7, "r²SCAN-D4": 129.7, "LC-ωPBE-D3(BJ)": 145.7, "ωB97M-V in C-PCM": 148.2}, "range_over_the_methods_kJ_per_mol": 18.5, "that_range_as_percent_of_ωB97M-V's_barrier": 13, "by_ωB97M-V_it_runs": "from the separate reactants to saddle 1", "its_parts_by_ωB97M-V_kJ_per_mol": {"energy_in_a_vacuum": 62.3, "the_continuum": 24.8, "zero_point_energy": 0.6, "thermal_enthalpy": 0.1, "minus_T_times_entropy": 52.6}, "the_same_rise_by_the_structures'_B3LYP-D4_kJ_per_mol": 137.4}, "rates": [{"celsius": 25, "barrier_by_ωB97M-V_kJ_per_mol": 140.5, "log10_of_the_rate_per_second_with_1_mol_per_L_of_etchant": {"ωB97M-V": -11.8, "PBE0-D3(BJ)": -11.1, "r²SCAN-D4": -9.9, "LC-ωPBE-D3(BJ)": -12.7, "ωB97M-V in C-PCM": -13.2}, "log10_of_the_dilute_rate_constant_from_the_separate_reactants_by_ωB97M-V_L_per_mol_s": -11.8}, {"celsius": 80, "barrier_by_ωB97M-V_kJ_per_mol": 150.2, "log10_of_the_rate_per_second_with_1_mol_per_L_of_etchant": {"ωB97M-V": -9.4, "PBE0-D3(BJ)": -8.8, "r²SCAN-D4": -7.8, "LC-ωPBE-D3(BJ)": -10.1, "ωB97M-V in C-PCM": -10.5}}, {"celsius": 160, "barrier_by_ωB97M-V_kJ_per_mol": 164.2, "log10_of_the_rate_per_second_with_1_mol_per_L_of_etchant": {"ωB97M-V": -6.8, "PBE0-D3(BJ)": -6.4, "r²SCAN-D4": -5.5, "LC-ωPBE-D3(BJ)": -7.5, "ωB97M-V in C-PCM": -7.8}}], "net_reaction": {"about": "That bond's reaction with the neutral reagent, between separate molecules in the continuum with no explicit water, each at 1 mol/L but for water, which is pure. Against eight measured equilibria, ωB97M-V's net reactions are 28 kJ/mol (109%) too favourable for the four in which HF replaces a borate's OH, and 6 (47%) off on average for the rest.", "smiles": "O + [GeH3][GeH2][GeH3] >> [H][H] + [OH][GeH]([GeH3])[GeH3]", "free_energy_at_25_C_kJ_per_mol": {"ωB97M-V": 6.4, "PBE0-D3(BJ)": 11.6, "r²SCAN-D4": 1.1, "LC-ωPBE-D3(BJ)": 10.6, "CCSD(T)": 9.6, "ωB97M-V in C-PCM": 5.1}, "energy_without_thermal_terms_by_ωB97M-V_kJ_per_mol": 19.8}, "starts_in_the_search": 10610, "series": ["Ge–H, with H or GeH₃ on the centre, in which what changes is the number of GeH₃ groups on the centre", "MH–H with two M′H₃ groups, in which what changes is the elements M and M′", "GeH(GeH₃)₂–H with each etchant"], "structures_ang": {"the separate cluster": ["Ge 0.078 -1.775 1.013", "Ge -0.942 0.286 0.205", "Ge 0.616 1.564 -1.163", "H 1.325 -1.458 1.865", "H -0.905 -2.591 1.881", "H 0.518 -2.656 -0.175", "H -2.202 -0.053 -0.624", "H -1.400 1.145 1.406", "H -0.028 2.865 -1.689", "H 1.074 0.728 -2.376", "H 1.867 1.945 -0.344"], "the reactants' complex": ["Ge -2.668 -0.039 0.163", "Ge -1.017 1.002 -1.297", "Ge 0.292 -0.601 -2.582", "H -1.770 1.915 -2.294", "O 0.503 -2.364 1.051", "O 1.615 -0.148 1.754", "O 2.793 0.907 -0.286", "O -0.231 1.476 2.537", "H -2.016 -0.959 1.215", "H -3.478 1.033 0.922", "H -3.650 -0.890 -0.669", "H -0.083 1.920 -0.476", "H 1.128 -1.528 -1.677", "H 1.267 0.130 -3.531", "H -0.642 -1.484 -3.436", "H -0.459 -2.232 1.115", "H 0.667 -2.492 0.101", "H 1.174 -1.027 1.467", "H 0.875 0.491 2.057", "H 3.039 0.224 -0.932", "H 2.142 1.460 -0.751", "H 2.075 0.260 0.935", "H -0.553 1.963 1.759", "H -1.004 0.982 2.854"], "saddle 1": ["Ge 2.016 1.490 2.434", "Ge 0.763 0.465 0.610", "Ge 0.037 -1.861 0.757", "H 2.254 0.131 -0.327", "O -0.972 -0.420 -2.712", "O 1.663 -0.600 -2.421", "O -2.736 0.388 -0.631", "O -1.313 1.086 1.622", "H 1.137 1.484 3.696", "H 2.391 2.936 2.064", "H 3.293 0.669 2.684", "H 0.197 1.377 -0.484", "H 1.198 -2.785 0.347", "H -0.355 -2.141 2.220", "H -1.176 -2.111 -0.153", "H -1.211 0.140 -3.467", "H 0.662 -0.531 -2.512", "H -1.541 -0.111 -1.971", "H 1.870 -1.550 -2.440", "H 1.977 -0.166 -1.169", "H -3.325 1.090 -0.953", "H -3.319 -0.376 -0.491", "H -1.560 0.546 2.390", "H -1.953 0.848 0.907"], "the products' complex": ["Ge -1.471 1.461 0.977", "Ge -1.879 -0.370 -0.587", "Ge -1.347 -0.008 -2.939", "H 2.322 2.272 -1.443", "O 1.775 -1.011 -0.795", "O -0.035 -1.678 2.429", "O 2.105 -0.048 1.776", "O -0.586 -1.719 -0.083", "H -0.008 1.913 0.837", "H -2.412 2.628 0.628", "H -1.736 0.991 2.420", "H -3.176 -1.158 -0.323", "H -1.484 -1.329 -3.717", "H 0.095 0.517 -3.040", "H -2.327 1.038 -3.498", "H 1.668 2.072 -1.108", "H 1.713 -0.268 -1.417", "H 2.029 -0.605 0.068", "H -0.693 -1.154 2.913", "H 0.752 -1.087 2.346", "H 1.841 0.885 1.828", "H 2.958 -0.099 2.236", "H 0.347 -1.479 -0.443", "H -0.451 -1.764 0.934"]}, "run_times": ["search by a learned potential (OrbMol-v2) plus a model of solvation (24 atoms): 456 s on 32 vCPUs (Intel Xeon).", "convergence of saddles, with the descents to their ends, by B3LYP-D4 in C-PCM water, in PySCF (24 atoms): 797 s on 8 vCPUs (AMD EPYC).", "relaxation of the lowest candidates by B3LYP-D4 in C-PCM water, in PySCF, 2 runs (24 atoms): 442 to 541 s each on 8 vCPUs (AMD EPYC).", "vibrations by B3LYP-D4 in C-PCM water, in PySCF, 4 runs (12 to 24 atoms): 214 to 883 s each on 16 vCPUs (AMD EPYC).", "search by a learned potential (OrbMol-v2) plus a model of solvation, 3 runs (11 to 13 atoms): 18 to 310 s each on 16 vCPUs (AMD EPYC).", "relaxation of the lowest candidates by B3LYP-D4 in C-PCM water, in PySCF, 5 runs (2 to 13 atoms): 12 to 107 s each on 4 vCPUs (AMD EPYC).", "vibrations by B3LYP-D4 in C-PCM water, in PySCF, 4 runs (2 to 13 atoms): 4 to 227 s each on 4 vCPUs (AMD EPYC, Intel Xeon).", "search by a learned potential (OrbMol-v2) plus a model of solvation, 2 runs (2 to 3 atoms): 10 to 13 s each on 4 vCPUs (AMD EPYC).", "def2-TZVPD single points in PySCF, in four functionals in SMD water, and in ωB97M-V also in C-PCM and a vacuum, 8 runs (2 to 24 atoms): 5 to 678 s each on 4 vCPUs (AMD EPYC)."]}